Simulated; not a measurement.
{"formula": "Cs2WSCl5", "space_group": "I4mm", "property": "magnetic ordering temperature, exchange couplings and magnons", "method": {"name": "r²SCAN+U+rVV10 (U = 3 eV on W) fit to collinear orders' energies, with a classical Monte Carlo", "program": "The DFT code and UppASD 6.0.2", "known_error": "On oxides and fluorides with a U it was mostly too low, and came within a quarter of the measured ordering temperature for 7 of 9 in our first test but only 1 of 11 in a second, where it gave 0.1 to 2 times the measured one, and it was far too high for a ferromagnetic iodide."}, "notes": ["The couplings are from the energies of collinear orders, with the relaxed crystal held. 10 runs were made, in cells of up to 36 atoms. The k-meshes have 12 to 36 points.", "The Curie–Weiss temperature is much rougher than an ordering temperature, and can have the wrong sign where couplings compete.", "A coupling's neighbours are the number of such pairs that an atom of its first site has, on average.", "With the same couplings, quantum spins S would have mean-field and Curie–Weiss temperatures (S + 1)/S times as large as these classical ones.", "With a U the couplings and magnons may still be too strong. Classical spins order too low, which can hide that in the temperature.", "The values leave out spin–orbit coupling.", "The remaining notes are on the crystal's structure and ground state.", "The magnetic orders were compared without spin–orbit coupling, which is strong on W, and can change which is lowest.", "r²SCAN+U+rVV10 can choose the wrong magnetic order, or give one to a crystal that really has none.", "A U can give moments to a compound with one d electron that really has none, as it does the metal SrVO₃, and VO₂, whose ions really pair."], "caution": "Some of these results are doubtful; see the notes after them.", "structure": {"cell": {"a": 7.298, "c": 9.919}, "sites": [["Cs", "4b", 0, 0.5, 0], ["W", "2a", 0, 0, 0.225], ["S", "2a", 0, 0, 0.0078], ["Cl", "2a", 0, 0, 0.4792], ["Cl", "8c", 0.2327, 0.2327, 0.2504]], "relaxed_in": "r²SCAN+U+rVV10 (U = 3 eV on W)", "starting_structure": "a calculated one from the Alexandria database"}, "values": {"neel_temperature_K": 2.8, "mean_field_temperature_K": 6.5, "curie_weiss_temperature_K": -5.1, "model_keeps_the_order": true, "magnon_bandwidth_meV": 3.7, "fastest_magnon_speed_km_per_s": 2.6, "mean_spins_with_what_they_induce_μB": {"W": 1.0}, "chief_couplings": [{"pair": "W–W", "distance_Å": 7.16, "neighbours": 8, "spins": "half opposed", "J_meV": 0.05}, {"pair": "W–W", "distance_Å": 7.3, "neighbours": 4, "spins": "opposed", "J_meV": -0.42}]}, "ground_state": {"method": "r²SCAN+U+rVV10", "program": "dft", "energy_above_hull_meV_per_atom": 39, "magnetic_order": "antiferromagnetic"}, "notes_on_the_results": {"notes": ["They are fitted to E = −Σ J e·e over pairs of unit vectors, so a positive J favours parallel spins. There are 2 couplings, out to 7.3 Å, which take in those of longer bonds. The fit misses the energies by 0.00 meV per spin, where those energies span 1.9 meV per spin.", "All of one atom's couplings add up to: W +1.69 meV. In such a sum each counts as positive where it favours this order. In the model, parallel spins lie 1.5 meV per spin above this order, with the structure held.", "In the model this order is stable against every small turn, so no spiral, canting or other order lies lower.", "In one direction its order has next to no stiffness, since its layers or chains are hardly coupled or since couplings cancel, and a lone layer or chain of such spins never quite orders. So the Monte Carlo's figure is only an estimate: the temperature at which the order spreads across the finite sample that was simulated, or across one of its layers. Whether and where the real crystal orders would depend on its anisotropy and on quantum fluctuations, which are left out.", "The magnons are from linear spin-wave theory without anisotropy. The long waves' speed in the slowest direction couldn't be settled.", "The remaining notes are on the crystal's structure and ground state.", "The spins lie 7.2 Å or more apart and hardly couple, so they would be paramagnetic at all but the lowest temperatures.", "The gap in r²SCAN+U+rVV10 may be too narrow, but a U on Mo or W can also open a gap in a crystal that is really a metal."]}, "run_times": {"this_property": ["r²SCAN+U+rVV10 single point, 8 runs (spin-polarised): from 10 s (18 atoms, 24 k-points) to 57 s (36 atoms, 12 k-points) on 16 vCPUs (Intel Xeon), summing to 3.7 min.", "r²SCAN+U+rVV10 single point, 2 runs (18 atoms, 36 k-points, spin-polarised): 46 to 62 s each on 4 vCPUs (Intel Xeon).", "UppASD, classical Heisenberg Monte Carlo temperature scan with the model's ground state and spin waves (2 spins and 12 couplings per cell, supercells of some thousands of spins): 20 s on 16 vCPUs (Intel Xeon).", "Together these used 72 vCPU-minutes."]}}